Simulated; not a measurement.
{"formula": "BaMg6Si2", "space_group": "P4/mmm", "property": "optical response and colour of a metal", "method": {"name": "r²SCAN", "program": "dft", "known_error": "In our tests on 21 metals, its reflectance near 633 nm missed the measured one by 4 percentage points in the median, but by 19 to 28 in copper, TiN and AuAl₂, and in an earlier test by 38 in VN."}, "notes": ["The spectrum is that of independent particles, without local fields or spin–orbit coupling. The free electrons' damping isn't calculated, but taken as 0.1 eV. The transitions between bands are smeared by 0.1 eV, and their lifetimes, which would smooth peaks and dips, are left out.", "A reflectance is a flat surface's at normal incidence, and the colour is that of its mirror reflection in daylight. They and ε are means over polarisations. The film is free-standing and has that mean ε, and the sunlight is AM1.5G. The sphere is far smaller than the wavelength, and a value for a range is a mean over photon energy.", "The lowest plasmon is taken as the first energy at which ε₁ rises through zero with an ε₂ under 2, or under 5 if that zero is sharp. The strongest peak of energy loss can lie far higher. Over 8 eV ε₁ often grazes zero, so the plasmon can be many eV wide, and another zero could have counted. Its energy hasn't been tested against measurement."], "values": {"unscreened_plasma_energy_of_free_electrons_eV": 4.53, "least_unscreened_plasma_energy_over_polarisations_eV": 4.2, "polarisation_of_plasmon_and_onset": "along c", "lowest_plasmon_eV": 11.6, "interband_onset_eV": null, "reflectance_percent": {"450 nm": 67, "550 nm": 64, "633 nm": 66, "650 nm": 65}, "permittivity_at_633_nm": {"ε1": -8.7, "ε2": 29}, "interband_ε2": {"0.5 eV": 38, "0.75 eV": 32, "1 eV": 31, "1.25 eV": 25, "1.5 eV": 28, "2 eV": 26, "3 eV": 11, "5 eV": 2.7}, "plasmonic_quality_−ε1/ε2_at_633_nm": 0.3, "colour_CIELAB": {"L*": 84, "a*": -1, "b*": -2, "C*": 2}, "sunlight_absorbed_by_an_opaque_piece_percent": 36, "daylight_through_a_10_nm_film_percent": 17, "width_of_hyperbolic_range_eV": 0.0, "absorption_of_a_small_sphere_in_water_um2_per_um3": {"400 to 700 nm": 13, "700 to 1350 nm": 4.6}, "mean_interband_ε2_from_800_to_2500_nm": 30}, "structure": {"cell": {"a": 4.565, "c": 10.118}, "sites": [["Ba", "1a", 0, 0, 0], ["Mg", "1b", 0, 0, 0.5], ["Mg", "1d", 0.5, 0.5, 0.5], ["Mg", "4i", 0, 0.5, 0.2802], ["Si", "2h", 0.5, 0.5, 0.1253]], "relaxed_in": "r²SCAN", "starting_structure": "a calculated one from the Alexandria database"}, "ground_state": {"method": "r²SCAN", "program": "dft", "energy_above_hull_meV_per_atom": 34, "magnetic_order": "none"}, "notes_on_the_results": {"notes": ["The free electrons' plasma energy is 4.53 eV (4.2 across c and 5.1 along c). The plasmon is given for light polarised along c, where the crystal conducts best. With the transitions between bands, the lowest plasmon lies at 11.60 eV, where that polarisation's ε₁ rises through zero and ε₂, with the free electrons' part, is 0.20.", "Up to 8 eV, the mean ε₂ of the transitions between bands has a local peak of 32 at 1.8 eV. For light polarised along c, the ε₂ of the transitions between bands is already over 1 at 0.3 eV, the lowest energy that is looked at, so no onset is given. A clear window, in which it stays under 1 just above the plasmon, is looked for only where the plasmon lies under 5 eV.", "The absorption of a small sphere of it in water has no strong, clear peak between 0.5 and 5 eV, but rises to 205 μm² per μm³ by 5 eV. The sphere's plasmon needs ε₁ near −3.5 and a small ε₂.", "From 1.02 eV to 1.86 eV, ε₁ is negative for one polarisation and positive for another. But to count as hyperbolic it has to be larger in size than ε₂ in both, and no such range is 0.05 eV wide. Within that stretch it comes nearest at 1.64 eV, where ε is 8.3 + 27i across c and −12 + 35i along c."]}, "run_times": {"this_property": ["r²SCAN single point with independent-particle optics (9 atoms, 294 k-points, 147-point k-mesh for the optics, 106 bands, k·p interpolation between the k-points): 45 s on 4 vCPUs (AMD EPYC)."]}}